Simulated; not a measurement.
{"formula": "LiBa2ReN4", "space_group": "P2_1/m", "property": "lattice thermal conductivity", "of": {"temperature_K": 600}, "method": {"name": "the phonons' Boltzmann equation with three-phonon, four-phonon and isotope scattering, and wave-like tunnelling between branches, on forces from r²SCAN", "program": "The DFT code, phono3py 4.13 and FourPhonon 1.3, with our own scripts for the force constants", "known_error": "In our test of r²SCAN near 300 K on 7 crystals with such strongly damped phonons, it was typically a factor of 1.4 from the measured value, and mostly too low."}, "notes": ["The crystal is taken as perfectly ordered, and any mixing of its elements on one kind of site, as in a solid solution, would usually lower the conductivity, and greatly if their masses differ widely.", "The conductivity is a mean over directions, for the perfect lattice as it is at 0 K, whether or not that survives to this temperature.", "The force constants were fitted to the forces in 86 randomly displaced supercells, with Born charges found by perturbation theory with r²SCAN.", "The strongest bonds set the cubic forces' share, which says little of a loosely held atom.", "The carriers' medians are weighted by the heat that each mode carries, and that of the free path needn't be the product of the other two. These medians follow whichever modes still carry the heat, so more scattering can raise them.", "Branches are counted from the lowest at each wavevector.", "The phonons' mesh has 441 wavevectors, and a listed mode's share of the heat is that of all its equivalent wavevectors together. The modes nearest Γ also stand for the longer waves that the mesh misses, so their shares, and those of the lowest frequencies, depend on the mesh. The four-phonon rates are sampled at random, so the lifetime and share of a mode that is scattered mostly that way can be far off.", "Tunnelling between branches is in the conductivity, and is left out of the shares of the heat and of the medians.", "An element's sites are numbered in the order in which the structure lists them.", "Wavevectors q are in the reciprocal axes of the conventional cell.", "The values leave out spin–orbit coupling.", "The remaining notes are on the crystal's structure and ground state.", "The gap in r²SCAN is typically 20 to 30% too narrow, by our tests."], "caution": "Some of these results are doubtful; see the notes after them.", "structure": {"cell": {"a": 6.54, "b": 6.002, "c": 7.485, "beta": 109.71}, "sites": [["Li", "2e", 0.15, 0.25, 0.3644], ["Ba", "2e", 0.6912, 0.25, 0.4217], ["Ba", "2e", 0.7647, 0.25, 0.946], ["Re", "2e", 0.2073, 0.25, 0.7861], ["N", "2e", 0.3727, 0.25, 0.0337], ["N", "2e", 0.3793, 0.25, 0.6343], ["N", "4f", 0.032, 0.0077, 0.7347]], "relaxed_in": "r²SCAN", "starting_structure": "a calculated one from the Materials Project"}, "values": {"conductivity_W_per_m_K": 1.6, "conductivity_by_axis_W_per_m_K": {"a": 1.3, "b": 2.2, "c": 1.2}, "principal_conductivities_W_per_m_K": [1.2, 1.5, 2.2], "isotopically_pure_conductivity_W_per_m_K": 1.6, "conductivity_in_100_nm_grains_W_per_m_K": 1.4, "conductivity_by_axis_within_one_100_nm_grain_W_per_m_K": {"a": 1.1, "b": 1.8, "c": 1.1}, "frequency_below_which_heat_is_carried_in_100_nm_grains_cm-1": {"50%": 53, "90%": 389}, "percent_of_heat_by_the_lowest_three_branches_in_100_nm_grains": 61, "lattice_thermal_diffusivity_mm2_per_s": 0.73, "isochoric_heat_capacity_MJ_per_m3_K": 2.21, "heat_carriers": {"median_free_path_nm": 11, "median_speed_km_per_s": 2.1, "median_lifetime_ps": 4.5, "percent_of_heat_capacity_that_carries_half_the_heat": 1.1}, "frequency_below_which_heat_is_carried_cm-1": {"50%": 45, "90%": 365}, "percent_of_heat_by_frequency_cm-1": {"0 to 100": 79, "100 to 200": 7, "200 to 300": 2, "300 to 400": 4, "400 to 500": 2, "500 to 600": 0, "600 to 700": 0, "700 to 800": 3, "over 800": 2}, "percent_of_heat_by_branch": {"1": 22, "2": 24, "3": 22, "4": 3, "5": 2, "6": 1, "7 to 48": 27}, "modes_that_carry_the_most_heat": [{"branch": 2, "at": "q = (0, 1/9, 0)", "equivalent_wavevectors": 2, "frequency_cm-1": 16, "speed_km_per_s": 2.6, "lifetime_ps": 63, "percent_of_heat": 3.5}, {"branch": 3, "at": "q = (1/7, 1/9, 0)", "equivalent_wavevectors": 4, "frequency_cm-1": 41, "speed_km_per_s": 4.0, "lifetime_ps": 12, "percent_of_heat": 3.1}, {"branch": 3, "at": "q = (0, 1/9, 1/7)", "equivalent_wavevectors": 4, "frequency_cm-1": 39, "speed_km_per_s": 4.2, "lifetime_ps": 9.8, "percent_of_heat": 2.7}, {"branch": 3, "at": "q = (0, 1/9, 0)", "equivalent_wavevectors": 2, "frequency_cm-1": 30, "speed_km_per_s": 4.7, "lifetime_ps": 13, "percent_of_heat": 2.3}, {"branch": 3, "at": "q = (1/7, 0, 0)", "equivalent_wavevectors": 2, "frequency_cm-1": 32, "speed_km_per_s": 4.0, "lifetime_ps": 12, "percent_of_heat": 2.0}, {"branch": 1, "at": "q = (1/7, 1/9, −1/7)", "equivalent_wavevectors": 4, "frequency_cm-1": 21, "speed_km_per_s": 2.2, "lifetime_ps": 25, "percent_of_heat": 1.9}, {"branch": 2, "at": "q = (0, 0, 1/7)", "equivalent_wavevectors": 2, "frequency_cm-1": 16, "speed_km_per_s": 2.4, "lifetime_ps": 36, "percent_of_heat": 1.8}, {"branch": 3, "at": "q = (0, 0, 1/7)", "equivalent_wavevectors": 2, "frequency_cm-1": 26, "speed_km_per_s": 4.0, "lifetime_ps": 9.3, "percent_of_heat": 1.3}], "heat_capacity_weighted_anharmonic_linewidth_percent_of_frequency": 4.1, "cubic_forces_at_classical_thermal_displacements_percent_of_harmonic": 21, "four_phonon_percent_of_heat_carrying_phonons_scattering": 17, "tunnelling_percent_of_conductivity": 16}, "ground_state": {"method": "r²SCAN", "program": "dft", "energy_above_hull_meV_per_atom": 0, "magnetic_order": "none"}, "notes_on_the_results": {"notes": ["The direction of the lowest principal value lies 30° from c.", "The conductivity would be 22% higher without four-phonon scattering, and 1% lower in the relaxation-time approximation.", "Our own correction for the longest sound waves, which phono3py's mesh samples poorly, gives 11% of the conductivity.", "The grains' walls are taken to scatter every phonon. The conductivity in grains includes 0.26 W/(m K) of tunnelling, which was calculated again with the walls' scattering added to the modes' widths. The values by axis within one grain include tunnelling.", "Tunnelling isn't calculated again for the mean values without four-phonon scattering and with one isotope of each element, but is held at 0.26 W/(m K).", "By the fitted force constants, the lowest optical mode at Γ is 67 cm⁻¹, moving the atoms mostly along b, with 88% of its kinetic energy on Ba (62% on Ba2 and 26% on Ba1); and the lowest mode of the waves that double the cell, at q = (1/2, 0, 1/2), is 34 cm⁻¹, with 45% of its kinetic energy on Re, 40% on Ba (23% on Ba2 and 18% on Ba1) and 13% on N. Under 40 cm⁻¹ the fit can be off by tens of cm⁻¹, and can hide a weak instability. A mode can be low because its atoms are heavy, so these shares needn't show which atom is held most loosely.", "At 600 K its phonons are strongly damped. Heat then also shifts their frequencies, which is left out, and can change the value by a third or more.", "A separate calculation of its harmonic spectrum, by frozen waves, found no imaginary mode at its own wavevectors."]}, "run_times": {"this_property": ["Drawing of randomly displaced supercells: 2 s on 4 vCPUs (Intel Xeon).", "r²SCAN single point, 74 runs: from 7 s (48 atoms, 2×2×2 k-mesh) to 22 s (80 atoms, 2×2×2 k-mesh) on 16 vCPUs (AMD EPYC), summing to 13 min.", "r²SCAN single point, 16 runs: from 11 s (48 atoms, 4 k-points) to 21 s (80 atoms, 2 k-points) on 4 vCPUs (AMD EPYC), summing to 4.5 min.", "r²SCAN DFPT permittivity and Born charges with their ground state (16 atoms, 60 k-points, further k-points of its own for the field's response): 23 s on 16 vCPUs (AMD EPYC).", "phono3py and FourPhonon, phonon Boltzmann transport with three-phonon scattering and randomly sampled four-phonon processes, after a fit of force constants to given forces (16 atoms, 441 three-phonon q-points): 5.1 min on 16 vCPUs (Intel Xeon).", "Together these used 5.3 vCPU-hours."]}}